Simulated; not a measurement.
{"film": "amorphous In–Ga–Zn oxide (In:Ga:Zn = 5:1:3)", "defect": "one H in an oxygen vacancy", "method": "Plane-wave PAW DFT in VASP 6.6.1, with the potentials In_d, Ga_d_GW, Zn, O and H, at 450 eV, in a periodic amorphous cell of about 72 metal atoms, made self-consistent at the one k-point (¼, ¼, ¼). Each run begins with a rough one in PBEsol, which in a charged cell gives a BRMIX warning, as it starts from neutral atoms. Every run is a single point at a structure that r²SCAN relaxed in our DFT code, in a cell that a learned potential had quenched. A defect's structure is a minimum from a search about one site. It needn't be the lowest there, nor its charge the stable one. The cell has one defect for about 100 O, and a uniform background cancels any charge. Its O are matched to the perfect film's by the least movement, which also names any vacant site, and a distance from the defect is from the nearest of that site and its H. r²SCAN and LAK are meta-GGAs, and HSE06 is a screened hybrid. A quadrupole coupling, as NMR sees it, is C_Q = eQV_zz/h, where V_zz is the largest principal value in size of the electric field gradient at the nucleus, with the atoms at rest and no spin. η is that tensor's asymmetry, from 0 to 1, and near 1 the sign of C_Q means little. Q is 2.85783 for ²H, −25.58 for ¹⁷O, 772 for ¹¹⁵In, 107 for ⁷¹Ga and 122 for ⁶⁷Zn, in mb (Pyykkö, Mol. Phys. 116, 1328, 2018), the last good to 8%. The cores are frozen, so their polarisation is left out. The atoms described are any H, any hydroxyl's O, the nearest metal to any H on metal and, where electrons are trapped, the nearby metal or pair of metals whose spheres gain most s electrons in r²SCAN. Beside an H, those must also match the metals that hold the electrons in our DFT code. If that leaves no O or no metal, the most changed one is added, which is that within 4 Å whose 1s level the defect moves most, up or down. In, Ga and Zn count as bonded to O within 2.65, 2.35 and 2.5 Å, and to H within 2.45, 2.2 and 2.25, and H to O within 1.3.", "film's_making": "The film is modelled by 6 cubic, periodic and stoichiometric cells of 168 atoms, with no surface and no hydrogen of their own. A learned potential cooled each from a melt, at 10 K/ps from 1,900 to 700 K, at no pressure. 2 more of this film's cells were dropped for beginning to crystallise. r²SCAN relaxed the cells to zero pressure, though a cube keeps a shear stress of about 1 GPa, and aged them: it put a vacancy (neutral, and +2) or a proton at each O, or a hydride beside each metal atom, relaxed, undid that and relaxed again, and kept any form that was over 0.04 eV lower with no O–O or metal–metal bond. A wider search can still find lower ones. A sputtered or ALD film isn't made so, and its structure may differ.", "known_errors": "Against PySCF's r²SCAN with all electrons in 11 small molecules, the gradients at In, Ga and Zn were on average 10 to 12% too small with the usual potentials, and 2 to 4% with semicore ones, which free the next s and p shells. With either they were about 4% too small at O, and 3% too large at H. In four cells of amorphous InGaZnO₄, semicore potentials raised In's by 10%, Ga's by 9% and Zn's by 4%. No value here is corrected for that. In five defects' cells with the usual potentials, a cutoff of 600 eV or four k-points moved an element's in r²SCAN by under 1% on average. No larger cell was tried, and no second code has repeated a film.", "lab_check": "Against seven measured couplings of Zn, Ga and O in crystalline oxides and hydroxides, r²SCAN's median miss was 20%, which misses our bar of 15%, LAK's 20% and HSE06's 18%. r²SCAN's were 20 to 26% too small at three Ga, 43% at the one Zn, and up to 17% too large at three O. With semicore potentials, which we tried afterwards, its median miss was 18%. We found none at In or H, or in a film.", "series": "Quadrupole couplings: single H atoms in oxygen vacancies in amorphous In–Ga–Zn oxide (In:Ga:Zn = 5:1:3)", "cell": {"name": "cell 3, site 105", "atoms_with_no_defect": "In40 Ga8 Zn24 O96", "side_Å": 12.96, "film's_density_g/cm³": 6.31}, "charge": "+1", "hydrogen_is": "H on metal", "metals_about_the_vacant_site_in_the_perfect_film": "GaZn2", "atoms_within_4_Å_of_the_defect_or_described_below,_by_their_numbers_in_this_cell,_xyz_in_Å": "the vacant site: 0.29 -0.10 -0.10; H 167: 0.00 0.00 0.00; Ga 41: 0.50 1.07 1.24; Zn 54: -1.42 -1.10 -0.20; Zn 66: 0.88 0.90 -2.11; O 146: 2.11 -0.07 1.51; O 161: -1.03 2.31 0.80; O 125: -2.32 0.06 -1.50; Zn 50: -2.03 1.93 -0.87; O 103: -0.39 0.65 2.85; Zn 70: 2.91 -1.42 0.14; O 74: -0.34 2.39 -1.82; O 151: 2.05 -2.39 -1.27; O 87: 2.33 1.91 -1.40; O 115: -1.07 -2.80 -1.01; Zn 49: -1.34 -1.10 2.72; O 148: -2.62 -1.43 1.28; O 79: 0.31 -0.34 -3.35; O 129: 1.63 2.59 1.26; O 134: -0.34 -2.76 2.04; In 9: 0.63 -3.67 -0.34; In 23: 3.45 1.56 0.82; O 109: 4.04 0.04 -0.47", "nuclei": [{"nucleus": "²H of atom 167", "is": "an H on metal", "neighbours_(and_how_many_O_each_metal_has)": "Ga at 1.71 Å (4 O), Zn at 1.80 Å (3 O); nearest O at 2.59 and 2.66 Å", "C_Q_MHz": {"r²SCAN": 0.057, "LAK": 0.059, "HSE06": 0.059}, "η": {"r²SCAN": 0.33, "LAK": 0.32, "HSE06": 0.35}}, {"nucleus": "¹⁷O of atom 87", "is": "the most changed O within 4 Å", "neighbours_(and_how_many_O_each_metal_has)": "Ga at 1.88 Å (5 O), Zn at 1.90 Å (3 O), In at 2.22 Å (6 O), In at 2.51 Å (6 O)", "from_the_defect_Å": 3.14, "in_the_perfect_film": "Ga at 1.86 Å (5 O), Zn at 2.00 Å (4 O), In at 2.17 Å (6 O), In at 2.54 Å (6 O)", "moved_from_there_Å": 0.03, "in_the_perfect_film_in_r²SCAN": {"C_Q_MHz": 3.12, "η": 0.68}, "C_Q_MHz": {"r²SCAN": 3.07, "LAK": 2.92, "HSE06": 3.15}, "η": {"r²SCAN": 0.24, "LAK": 0.28, "HSE06": 0.24}}, {"nucleus": "⁷¹Ga of atom 41", "is": "the nearest metal to an H on metal", "neighbours": "O at 1.89, 1.89, 1.99 and 2.02 Å; H at 1.71 Å; nearest metal In at 3.01 Å", "from_the_defect_Å": 1.71, "in_the_perfect_film": "O at 1.84, 1.90, 1.90, 2.03 and 2.06 Å; nearest metal In at 3.00 Å", "moved_from_there_Å": 0.07, "in_the_perfect_film_in_r²SCAN": {"C_Q_MHz": -14.3, "η": 0.72}, "C_Q_MHz": {"r²SCAN": -6.6, "LAK": -6.7, "HSE06": -6.9}, "η": {"r²SCAN": 0.73, "LAK": 0.69, "HSE06": 0.76}}], "other_atoms_within_4_Å": {"columns": "the atom (and its neighbours), its distance from the defect in Å, C_Q in MHz in the perfect film in r²SCAN, the same here in r²SCAN, LAK and HSE06, and η here in r²SCAN", "rows": ["Zn 54 (3 O and 1 H, was 4 O) 1.80 12.3 21.8 21.8 22.0 0.13", "Zn 66 (3 O, was 4 O) 2.32 16.2 46.5 47.2 47.6 0.67", "O 146 (In2GaZn) 2.43 -2.43 -2.91 -2.72 -3.05 0.24", "O 161 (In2GaZn) 2.66 1.69 1.59 -1.55 1.66 0.99", "O 125 (In2Zn2) 2.76 -1.63 -1.46 -1.38 -1.55 0.94", "Zn 50 (4 O) 2.94 24.7 24.8 25.2 25.2 0.52", "O 103 (In2GaZn) 2.94 2.07 2.10 1.99 2.15 0.61", "Zn 70 (4 O) 2.95 23.2 25.3 25.8 25.7 0.27", "O 74 (InGaZn2) 3.02 2.19 -1.82 -1.82 -1.81 0.62", "O 151 (In2Zn2) 3.12 -2.79 -2.70 -2.57 -2.87 0.75", "O 115 (In2Zn) 3.15 5.34 5.66 5.29 5.88 0.55", "Zn 49 (4 O) 3.23 11.2 12.1 12.5 12.5 0.20", "O 148 (InZn3) 3.24 -4.23 -4.37 -4.10 -4.60 0.94", "O 79 (In2Zn2) 3.25 -3.01 3.07 2.78 3.26 0.80", "O 129 (In2Ga) 3.30 -3.90 -4.05 -3.86 -4.21 0.82", "O 134 (InZn2) 3.45 -2.12 -1.97 -1.89 -2.10 0.50", "In 9 (4 O) 3.60 -285 -296 -294 -315 0.58", "In 23 (6 O) 3.68 269 276 273 290 0.62", "O 109 (In2Zn2) 3.77 0.64 0.92 0.72 1.10 0.10"]}, "run_times": ["r²SCAN ground state, with core levels and field gradients, in VASP, 2 runs (168 atoms): 543 to 730 s each on 16 vCPUs (Intel Xeon).", "LAK ground state, with core levels and field gradients, in VASP (168 atoms): 610 s on 16 vCPUs (Intel Xeon).", "HSE06 ground state, with core levels and field gradients, in VASP (168 atoms): 3,428 s on 16 vCPUs (Intel Xeon)."]}